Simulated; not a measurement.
{"formula": "Y2Pt4Al3Ge", "space_group": "P-4m2", "property": "Bader charges", "method": {"name": "r²SCAN, with Bader's analysis of the density", "program": "our DFT code", "known_error": "In our tests on over 100 crystals, our DFT code's and VASP's mean charges of an element differed by 0.01 e in the median, and by about 0.3 e at most, in perchlorates, where our DFT code's match a calculation with all the electrons."}, "notes": ["Sites are numbered by element in the order of the structure's list, and are given only where an element's atoms differ by 0.05 e or more.", "A Bader charge is not an oxidation state: in a salt it's usually smaller, and in an alloy it also counts how the atoms share the space.", "Our own script averages the atoms' charges, and gives any maximum of the density on a bond between two like atoms of a non-metal or metalloid to those atoms.", "Electrons between the atoms, as in an electride, count as an atom's unless the density has a maximum there.", "The values leave out spin–orbit coupling."], "values": {"mean_charges_e": {"Y": 1.82, "Pt": -2.36, "Al": 1.91, "Ge": 0.09}, "charges_of_unlike_sites_e": {"Pt1": -1.97, "Pt2": -1.98, "Pt3": -2.75}, "mean_basin_volumes_Å3": {"Y": 15.4, "Pt": 28.7, "Al": 6.6, "Ge": 16.2}}, "structure": {"cell": {"a": 4.15, "c": 10.535}, "sites": [["Y", "2g", 0, 0.5, 0.2558], ["Pt", "1a", 0, 0, 0], ["Pt", "1b", 0.5, 0.5, 0], ["Pt", "2g", 0, 0.5, 0.637], ["Al", "1c", 0.5, 0.5, 0.5], ["Al", "2g", 0, 0.5, 0.8677], ["Ge", "1d", 0, 0, 0.5]], "relaxed_in": "r²SCAN", "starting_structure": "a calculated one from the Alexandria database"}, "ground_state": {"method": "r²SCAN", "program": "our DFT code", "energy_above_hull_meV_per_atom": 55, "magnetic_order": "none"}, "run_times": {"this_property": ["Our DFT code, r²SCAN single point with Bader charges (10 atoms, 486 k-points): 35 s on 4 vCPUs (AMD EPYC)."]}}